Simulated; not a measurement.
{"series": "Loss of H from GeH3Z as a radical, in the gas", "what_changes": "the ligand Z, which stays", "about": "These values are gathered from the members' own records, and the series may have further members that aren't given here. A pair of members is compared in the methods that have both. The methods disagree on it if two put it in opposite orders, each by more than any stated margin, and it's otherwise too close to tell if one is within that margin. Signs are counted likewise. A percentage is null where the mean size is within the margin. Agreement between methods doesn't show that they're right.", "quantities": [{"quantity": "the reaction's enthalpy at 298 K, in kJ/mol", "methods_and_checks": ["Single points, in Gaussian bases, on PBE0-D3(BJ) structures, with shared vibrational and spin–orbit terms. CCSD(T) is in a triple-zeta basis, with MP2's correction to quadruple zeta. A member may never have been made. The check that follows covers only the members that are marked as within it. On 36 measured main-group bond enthalpies (nearly all to H, halogens or alkyls, and none of them to Ga or In), ωB97M-V is off by a mean of 10 kJ/mol (3.1%), and passes the marks that were set beforehand."], "members": [{"member": "GeH4 (Z = H)", "note": "It's within the check.", "ωB97M-V": 350.8, "PBE0-D3(BJ)": 341.4, "r²SCAN-D4": 343.3, "ωB97M(2)": 356.0, "CCSD(T)": 356.4}, {"member": "GeH3Me (Z = Me)", "note": "It's within the check.", "ωB97M-V": 352.2, "PBE0-D3(BJ)": 342.2, "r²SCAN-D4": 344.1, "ωB97M(2)": 357.5, "CCSD(T)": 358.3}, {"member": "GeH3Et (Z = Et)", "note": "It's within the check.", "ωB97M-V": 351.9, "PBE0-D3(BJ)": 341.6, "r²SCAN-D4": 343.5, "ωB97M(2)": 357.0, "CCSD(T)": 357.6}, {"member": "GeH3(CF3) (Z = CF3, trifluoromethyl)", "note": "It's within the check.", "ωB97M-V": 354.5, "PBE0-D3(BJ)": 344.6, "r²SCAN-D4": 346.3, "ωB97M(2)": 360.2, "CCSD(T)": 361.4}, {"member": "GeH3(SiH3) (Z = SiH3, silyl)", "note": "It's within the check.", "ωB97M-V": 339.7, "PBE0-D3(BJ)": 329.9, "r²SCAN-D4": 331.4, "ωB97M(2)": 344.9, "CCSD(T)": 344.4}, {"member": "GeH3(GeH3) (Z = GeH3, germyl)", "note": "It's within the check.", "ωB97M-V": 341.4, "PBE0-D3(BJ)": 331.5, "r²SCAN-D4": 333.1, "ωB97M(2)": 346.9, "CCSD(T)": 346.8}, {"member": "GeH3F (Z = F)", "note": "It's within the check.", "ωB97M-V": 349.1, "PBE0-D3(BJ)": 339.6, "r²SCAN-D4": 340.9, "ωB97M(2)": 355.5, "CCSD(T)": 359.0}, {"member": "GeH3Cl (Z = Cl)", "note": "It's within the check.", "ωB97M-V": 343.5, "PBE0-D3(BJ)": 333.5, "r²SCAN-D4": 334.4, "ωB97M(2)": 350.3, "CCSD(T)": 351.9}, {"member": "GeH3Br (Z = Br)", "note": "It's within the check.", "ωB97M-V": 340.7, "PBE0-D3(BJ)": 330.3, "r²SCAN-D4": 331.2, "ωB97M(2)": 347.5, "CCSD(T)": 348.9}, {"member": "GeH3I (Z = I)", "note": "It's within the check.", "ωB97M-V": 336.4, "PBE0-D3(BJ)": 325.6, "r²SCAN-D4": 326.1, "ωB97M(2)": 343.0, "CCSD(T)": 343.6}, {"member": "GeH3(NH2) (Z = NH2, amido)", "note": "It's within the check.", "ωB97M-V": 335.3, "PBE0-D3(BJ)": 324.2, "r²SCAN-D4": 323.6, "ωB97M(2)": 341.8, "CCSD(T)": 344.1}, {"member": "GeH3(NMe2) (Z = NMe2, dimethylamido)", "note": "It's within the check.", "ωB97M-V": 329.4, "PBE0-D3(BJ)": 315.6, "r²SCAN-D4": 313.7, "ωB97M(2)": 335.3, "CCSD(T)": 337.7}, {"member": "GeH3(NEtMe) (Z = NEtMe, ethylmethylamido)", "note": "It's within the check.", "ωB97M-V": 328.5, "PBE0-D3(BJ)": 314.5, "r²SCAN-D4": 312.8, "ωB97M(2)": 334.3, "CCSD(T)": 336.5}, {"member": "GeH3(NEt2) (Z = NEt2, diethylamido)", "note": "It's within the check.", "ωB97M-V": 328.7, "PBE0-D3(BJ)": 314.5, "r²SCAN-D4": 312.8, "ωB97M(2)": 333.3, "CCSD(T)": 335.5}, {"member": "GeH3(OH) (Z = OH, hydroxo)", "note": "It's within the check.", "ωB97M-V": 343.0, "PBE0-D3(BJ)": 333.0, "r²SCAN-D4": 333.2, "ωB97M(2)": 349.2, "CCSD(T)": 352.2}, {"member": "GeH3(OMe) (Z = OMe, methoxo)", "note": "It's within the check.", "ωB97M-V": 343.0, "PBE0-D3(BJ)": 332.5, "r²SCAN-D4": 332.7, "ωB97M(2)": 349.0, "CCSD(T)": 352.0}, {"member": "GeH3(OEt) (Z = OEt, ethoxo)", "note": "It's within the check.", "ωB97M-V": 343.4, "PBE0-D3(BJ)": 332.5, "r²SCAN-D4": 332.9, "ωB97M(2)": 349.6, "CCSD(T)": 352.4}, {"member": "GeH3(OiPr) (Z = OiPr, isopropoxo)", "note": "It's within the check.", "ωB97M-V": 341.1, "PBE0-D3(BJ)": 330.1, "r²SCAN-D4": 330.0, "ωB97M(2)": 346.5, "CCSD(T)": 349.6}, {"member": "GeH3(OtBu) (Z = OtBu, tert-butoxo)", "note": "It's within the check.", "ωB97M-V": 341.8, "PBE0-D3(BJ)": 330.5, "r²SCAN-D4": 330.9, "ωB97M(2)": 347.1, "CCSD(T)": 350.0}], "agreement": {"margin": 4.0, "all methods": {"on_each_member's_sign": {"agree": 19, "disagree": 0}, "on_each_pair's_order": {"agree": 115, "disagree": 0, "too_close_to_tell": 56}}, "PBE0-D3(BJ) against ωB97M-V": {"on_each_member's_sign": {"agree": 19, "disagree": 0}, "on_each_pair's_order": {"agree": 121, "disagree": 0, "too_close_to_tell": 50}, "mean_difference": -10.9, "mean_absolute_difference_as_percent_of_the_mean_size": 3.2, "mean_absolute_difference_in_changes_between_members_as_percent_of_their_mean_size": 17.0}, "r²SCAN-D4 against ωB97M-V": {"on_each_member's_sign": {"agree": 19, "disagree": 0}, "on_each_pair's_order": {"agree": 120, "disagree": 0, "too_close_to_tell": 51}, "mean_difference": -10.4, "mean_absolute_difference_as_percent_of_the_mean_size": 3.0, "mean_absolute_difference_in_changes_between_members_as_percent_of_their_mean_size": 31.9}, "ωB97M(2) against ωB97M-V": {"on_each_member's_sign": {"agree": 19, "disagree": 0}, "on_each_pair's_order": {"agree": 118, "disagree": 0, "too_close_to_tell": 53}, "mean_difference": 5.82, "mean_absolute_difference_as_percent_of_the_mean_size": 1.7, "mean_absolute_difference_in_changes_between_members_as_percent_of_their_mean_size": 8.3}, "CCSD(T) against ωB97M-V": {"on_each_member's_sign": {"agree": 19, "disagree": 0}, "on_each_pair's_order": {"agree": 116, "disagree": 0, "too_close_to_tell": 55}, "mean_difference": 7.57, "mean_absolute_difference_as_percent_of_the_mean_size": 2.2, "mean_absolute_difference_in_changes_between_members_as_percent_of_their_mean_size": 19.4}}}, {"quantity": "the length of the bond that breaks, in Å", "methods_and_checks": ["Relaxed in PBE0-D3(BJ), in the DFT code. On 33 measured gas-phase bond lengths, PBE0-D3(BJ) is off by a mean of 0.009 Å (0.5%), and passes the marks that were set beforehand."], "members": [{"member": "GeH4 (Z = H)", "PBE0-D3(BJ)": 1.525}, {"member": "GeH3Me (Z = Me)", "PBE0-D3(BJ)": 1.53}, {"member": "GeH3Et (Z = Et)", "PBE0-D3(BJ)": 1.532}, {"member": "GeH3(CF3) (Z = CF3, trifluoromethyl)", "PBE0-D3(BJ)": 1.521}, {"member": "GeH3(SiH3) (Z = SiH3, silyl)", "PBE0-D3(BJ)": 1.529}, {"member": "GeH3(GeH3) (Z = GeH3, germyl)", "PBE0-D3(BJ)": 1.528}, {"member": "GeH3F (Z = F)", "PBE0-D3(BJ)": 1.524}, {"member": "GeH3Cl (Z = Cl)", "PBE0-D3(BJ)": 1.523}, {"member": "GeH3Br (Z = Br)", "PBE0-D3(BJ)": 1.523}, {"member": "GeH3I (Z = I)", "PBE0-D3(BJ)": 1.523}, {"member": "GeH3(NH2) (Z = NH2, amido)", "PBE0-D3(BJ)": 1.538}, {"member": "GeH3(NMe2) (Z = NMe2, dimethylamido)", "PBE0-D3(BJ)": 1.542}, {"member": "GeH3(NEtMe) (Z = NEtMe, ethylmethylamido)", "PBE0-D3(BJ)": 1.543}, {"member": "GeH3(NEt2) (Z = NEt2, diethylamido)", "PBE0-D3(BJ)": 1.54}, {"member": "GeH3(OH) (Z = OH, hydroxo)", "PBE0-D3(BJ)": 1.532}, {"member": "GeH3(OMe) (Z = OMe, methoxo)", "PBE0-D3(BJ)": 1.533}, {"member": "GeH3(OEt) (Z = OEt, ethoxo)", "PBE0-D3(BJ)": 1.533}, {"member": "GeH3(OiPr) (Z = OiPr, isopropoxo)", "PBE0-D3(BJ)": 1.533}, {"member": "GeH3(OtBu) (Z = OtBu, tert-butoxo)", "PBE0-D3(BJ)": 1.533}]}]}